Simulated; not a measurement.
{"formula": "Rb2VSeS2", "space_group": "C2/m", "property": "refractive index and optical absorption", "method": {"name": "r²SCAN+rVV10 by independent particles, moved to HSE06's gap, without excitons, local fields, phonons or spin–orbit coupling", "program": "dft", "known_error": "In our tests on 54 crystals with direct gaps over 1.2 eV, it missed the refractive index measured below the gap by 3% on average, while Abbe numbers were about a quarter too high, and absorption near the edge was often only half the measured."}, "notes": ["The onsets share the error of HSE06's gap. We have no test on such crystals, and in our tests on other compounds of early transition metals HSE06 was usually wider than the measured gap, mostly an edge of absorption, by 0.4 to 1.0 eV.", "Coordinates of k are in the reciprocal axes of the conventional cell."], "caution": "Some of these results are doubtful; see the notes after them.", "structure": {"cell": {"a": 13.315, "b": 6.981, "c": 9.676, "beta": 125.57}, "sites": [["Rb", "4i", 0.0788, 0, 0.3572], ["Rb", "4i", 0.2846, 0, 0.1728], ["V", "4i", 0.3944, 0, 0.8372], ["Se", "4i", 0.3957, 0, 0.6029], ["S", "4g", 0, 0.2482, 0], ["S", "4i", 0.2115, 0, 0.7766]], "relaxed_in": "r²SCAN+rVV10", "starting_structure": "a calculated one from the Open Quantum Materials Database"}, "values": {"refractive_index_at_long_wavelengths": 2.13, "electronic_permittivity": 4.52, "refractive_index_at_589_nm": 2.33, "refractive_index_at_589_nm_by_polarisation": {"along b": 2.05, "along a": 2.33, "perpendicular to the ab plane": 2.58}, "birefringence_at_long_wavelengths": 0.321, "birefringence_at_589_nm": 0.523, "abbe_number": null, "onset_of_direct_absorption_at_1_per_μm_eV": 2.17, "onset_above_band_gap_eV": 0.18, "onset_of_direct_absorption_at_10_per_μm_eV": 3.33, "direct_absorption_at_589_nm_per_μm": 0, "efficiency_of_an_ideal_solar_cell_0.5_μm_thick_by_direct_absorption_percent": 13.4}, "ground_state": {"method": "r²SCAN+rVV10", "program": "dft", "energy_above_hull_meV_per_atom": 3, "magnetic_order": "none"}, "notes_on_the_results": {"notes": ["Every transition is moved up by 1.17 eV, which makes the least direct gap 2.16 eV, as in HSE06. The band gap in HSE06 is 1.98 eV, and without phonons nothing is absorbed between the two.", "The transition across r²SCAN+rVV10's least direct gap, at a point near k = (0, 0.43, 0), is forbidden or nearly so: its Kane energy 2|p|²/m is under 0.01 eV. The first transition at that point whose mean Kane energy is 1 eV or more lies 1.89 eV higher.", "Some polarisation reaches 1 per μm at 2.16 eV, and at 2.72 eV all of them do, a spread of 0.56 eV. The first polarisation lies perpendicular to the ab plane and the last along b, 90° apart. In between, the strongest absorption falls back to 0.51 per μm, at 2.43 eV.", "Up to 9 eV, the mean ε₂, smoothed by 0.1 eV, has 6 peaks, of which the lowest in energy and the most prominent are 1.1 at 3.0 eV, 3.5 at 3.5 eV, 6.9 at 4.0 eV and 4.0 at 6.8 eV.", "The mean index rises by 0.1885 from 656 to 486 nm, for an Abbe number of 7.1, which doesn't count, since the crystal absorbs at or near those wavelengths.", "Sunlight (AM1.5G) offers 15.0 mA/cm² above the band gap of 1.98 eV, of which a film 500 nm thick on a mirror, with no reflection at its front, absorbs 8.7 by direct transitions. With only the radiative loss of a perfect absorber with that gap, a film's efficiency would be 13.4%. That is as uncertain as the absorption near the edge.", "The shift exceeds the gap that it corrects, so the strength of the absorption near the edge is uncertain.", "The remaining notes are on the crystal's structure and ground state.", "At its size, the gap in r²SCAN+rVV10 is typically 20 to 40% too narrow, by our tests, and can be under half the real one."]}, "run_times": {"this_property": ["HSE06 single point with band energies (12 atoms, 45 k-points, bands at 6 k-points): 27 s on 16 vCPUs (AMD EPYC).", "r²SCAN+rVV10 single point with independent-particle optics (12 atoms, 100 k-points, 134 bands, k·p interpolation between the k-points): 25 s on 16 vCPUs (AMD EPYC).", "r²SCAN+rVV10 single point with independent-particle optics (12 atoms, 100 k-points, 1 k-point for the optics, 30 empty bands): 20 s on 16 vCPUs (AMD EPYC).", "Together these used 19 vCPU-minutes."]}}